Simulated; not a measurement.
{"material": "Cr(110) on Sn-ended Ti₂SnC(0001) (211 MAX structure)", "family": "metal films on conducting carbides and nitrides", "design": {"metal": "Cr(110)", "substrate": "Ti2SnC(0001):Sn"}, "interface": "Cr(110) on Sn-ended Ti₂SnC(0001) (211 MAX structure)", "metal_structure": "bcc", "model": "A clean film on a clean face, at 0 K. It is strained to a common cell with at least six of its atoms to a layer, and never to a smaller one or a multiple of that, even where the two lattices match, so it usually meets the face at many different sites. The work of adhesion is the work to part them, or twice the metal's surface energy if that is less. The contact angle follows from it by the Young–Dupré equation.", "method": "r²SCAN+rVV10 with PAW at 450 eV, in our DFT code. The learned potential PET-MAD searched for the face's reconstruction and the film's placing, and DFT relaxed the lowest that it found, with the ceramic's lower half held and the film's outer layers rigid. There is no dipole correction. Each material's crystal and surface energy, and an insulator's band edges, were calculated once beforehand, and aren't among this design's timed runs.", "check_against_measurements": {"summary": "The work of adhesion was compared with published wetting, mostly read at second hand (Samsonov 1980, Xiao 1996, Nicholas 1998, Frage 2002, and others). Nearly all is of liquid drops, whose works were divided by 0.78, the median ratio of the liquids' measured tensions to the calculated surface energies. Only six pairs on these crystals were scored, too few for a verdict. Changes between Ag, Cu, Co and Ni on TiN were 0.89 J/m² off, against 1.68 for predicting none. The one change of substrate was 2.7 J/m² off, against a single doubtful angle for Co on ZrN, so the least change is supported only for a change of metal. On TiN and TiC, Ag, Cu, Co and Sn came out 0.5 to 1.2 J/m² too high. Pairs that reacted in the laboratory or were disputed were left out, though some are allowed here, such as Co on TiC. The angle was not scored, and the height is unchecked. Those six are all on the rock salt structure. Two that were found later, Cu on Mo₂C and Ag on Ti₂SnC, were missed by 0.1 and 0.2 J/m². The second was calculated to wet fully, so its value is just twice silver's surface energy. The other structures are unchecked, as are films of Sb, Bi and compounds.", "properties": {"work of adhesion": {"bar": "missed, with an error in a change of 1.30 J/m² where at most 0.45 was allowed, on 4 independent changes where 8 were needed", "least_change_taken_as_resolved": "1.5 J/m²"}}}, "warnings": ["This face's ending names its highest atoms, or an ionic crystal's highest cation, which needn't make up its whole outer plane.", "This method makes chromium far too magnetic, with 2.4 to 2.8 μB inside test films and a lattice constant of 2.945 Å in our DFT code, and 2.7 μB and 2.950 Å for the crystal in VASP, against a measured 0.62 μB and 2.884 Å (as quoted by Harris-Lee et al. 2021, arXiv:2103.02532). Held nonmagnetic, in cells of other strains, its surface energy was a quarter higher, and its work to part about 0.1 J/m² higher on three oxides and 1.0 higher on one nitride. So its values needn't be real chromium's.", "The pair was screened for reactions by a potential with no spin, which can miss this metal's."], "caution": "Some of these results are doubtful; see the notes after them.", "work_of_adhesion_J_per_m2": 3.23, "work_to_part_J_per_m2": 3.23, "work_to_part_before_sides_relax_J_per_m2": 3.4, "work_to_part_by_PET_MAD_J_per_m2": 3.17, "given_back_as_sides_relax_J_per_m2": {"film": 0.04, "ceramic": 0.13}, "contact_angle_degrees": 88, "metal_surface_energy_J_per_m2": 3.13, "ceramic_surface_energy_mean_of_both_faces_J_per_m2": 2.21, "first_layer_above_highest_ceramic_atom_angstrom": 2.38, "first_layer_to_nearest_ceramic_atom": {"Cr–Ti": {"least_angstrom": 4.67, "mean_angstrom": 4.9, "film_atoms": 16, "film_atoms_near_the_least": 14, "near_means_within_angstrom": 0.35}, "Cr–C": {"least_angstrom": 5.82, "mean_angstrom": 5.99, "film_atoms": 16, "film_atoms_near_the_least": 15, "near_means_within_angstrom": 0.35}, "Cr–Sn": {"least_angstrom": 2.61, "mean_angstrom": 2.75, "film_atoms": 16, "film_atoms_near_the_least": 16, "near_means_within_angstrom": 0.35}}, "in_the_top_angstrom_of_a_cell_of_the_bare_face": "1 Sn", "area_angstrom2": 94.9, "film_principal_strains": [0.0155, -0.0477], "angle_as_laid_between_film_shortest_in_plane_bond_and_face_shortest_repeat_degrees": 7.6, "k_mesh": [3, 2, 1], "crystals": ["Ti₂SnC is indexed in P63/mmc, with a = 3.156 Å, c = 13.692 Å, as DFT relaxed it. It started from the Materials Project's entry mp-3871, which PET-MAD relaxed first."], "structure_relaxed_by_PET_MAD": {"cell_angstrom": [[-1.578, 8.2, 0.0], [-11.046, -2.733, 0.0], [0.0, 0.0, 30.777]], "elements": ["Ti", "Ti", "Ti", "Ti", "Ti", "Ti", "Ti", "Ti", "Ti", "Ti", "Ti", "C", "C", "C", "C", "C", "C", "C", "C", "C", "C", "C", "Ti", "Ti", "Ti", "Ti", "Ti", "Ti", "Ti", "Ti", "Ti", "Ti", "Ti", "Sn", "Sn", "Sn", "Sn", "Sn", "Sn", "Sn", "Sn", "Sn", "Sn", "Sn", "Ti", "Ti", "Ti", "Ti", "Ti", "Ti", "Ti", "Ti", "Ti", "Ti", "Ti", "C", "C", "C", "C", "C", "C", "C", "C", "C", "C", "C", "Ti", "Ti", "Ti", "Ti", "Ti", "Ti", "Ti", "Ti", "Ti", "Ti", "Ti", "Sn", "Sn", "Sn", "Sn", "Sn", "Sn", "Sn", "Sn", "Sn", "Sn", "Sn", "Cr", "Cr", "Cr", "Cr", "Cr", "Cr", "Cr", "Cr", "Cr", "Cr", "Cr", "Cr", "Cr", "Cr", "Cr", "Cr", "Cr", "Cr", "Cr", "Cr", "Cr", "Cr", "Cr", "Cr", "Cr", "Cr", "Cr", "Cr", "Cr", "Cr", "Cr", "Cr", "Cr", "Cr", "Cr", "Cr", "Cr", "Cr", "Cr", "Cr", "Cr", "Cr", "Cr", "Cr", "Cr", "Cr", "Cr", "Cr", "Cr", "Cr", "Cr", "Cr", "Cr", "Cr", "Cr", "Cr", "Cr", "Cr", "Cr", "Cr", "Cr", "Cr", "Cr", "Cr"], "positions_angstrom": [[-9.468, 1.822, 5.5], [-11.046, 4.556, 5.5], [-6.312, 1.822, 5.5], [-7.89, 4.556, 5.5], [-7.89, -0.911, 5.5], [-3.156, 1.822, 5.5], [-4.734, 4.556, 5.5], [-4.734, -0.911, 5.5], [-11.046, -0.911, 5.5], [-1.578, 4.556, 5.5], [-3.156, 7.289, 5.5], [-9.468, 0.0, 6.545], [-11.046, 2.733, 6.545], [-6.312, 0.0, 6.545], [-7.89, 2.733, 6.545], [-9.468, 5.467, 6.545], [-3.156, 0.0, 6.545], [-4.734, 2.733, 6.545], [-6.312, 5.467, 6.545], [-11.046, -2.733, 6.545], [-1.578, 2.733, 6.545], [-3.156, 5.467, 6.545], [-7.89, 0.912, 7.696], [-9.468, 3.645, 7.696], [-4.734, 0.912, 7.696], [-6.312, 3.645, 7.696], [-7.89, 6.378, 7.696], [-1.578, 0.912, 7.696], [-3.156, 3.645, 7.696], [-4.734, 6.378, 7.696], [-9.468, -1.822, 7.696], [-11.046, 0.912, 7.696], [-1.578, 6.378, 7.696], [-9.468, 1.822, 10.012], [-11.046, 4.556, 10.012], [-6.312, 1.822, 10.012], [-7.89, 4.556, 10.012], [-7.89, -0.911, 10.012], [-3.156, 1.822, 10.012], [-4.734, 4.556, 10.012], [-4.734, -0.911, 10.012], [-11.046, -0.911, 10.012], [-1.578, 4.556, 10.012], [-3.156, 7.289, 10.012], [-7.886, 0.915, 12.361], [-9.465, 3.659, 12.354], [-4.746, 0.9, 12.353], [-6.309, 3.64, 12.358], [-7.902, 6.375, 12.362], [-1.585, 0.903, 12.336], [-3.158, 3.638, 12.338], [-4.741, 6.365, 12.345], [-9.469, -1.817, 12.352], [-11.04, 0.917, 12.339], [-1.58, 6.38, 12.337], [-9.473, 0.01, 13.474], [-11.044, 2.744, 13.459], [-6.324, -0.005, 13.495], [-7.881, 2.74, 13.479], [-9.478, 5.474, 13.496], [-3.167, -0.019, 13.464], [-4.729, 2.722, 13.473], [-6.314, 5.447, 13.478], [-0.014, 0.0, 13.462], [-1.578, 2.729, 13.451], [-3.154, 5.456, 13.458], [-9.459, 1.849, 14.574], [-11.08, 4.563, 14.575], [-6.297, 1.83, 14.604], [-7.896, 4.554, 14.596], [-7.92, -0.897, 14.599], [-3.147, 1.804, 14.553], [-4.71, 4.54, 14.587], [-4.749, -0.947, 14.57], [-11.06, -0.908, 14.561], [-1.566, 4.554, 14.554], [-3.166, 7.269, 14.566], [-7.886, 1.087, 16.996], [-9.509, 3.732, 16.929], [-4.767, 0.696, 16.91], [-6.079, 3.632, 17.018], [-8.012, 6.293, 16.966], [-1.686, 0.893, 16.917], [-2.997, 3.568, 16.92], [-4.702, 6.335, 16.95], [-9.668, -1.761, 16.986], [-10.988, 1.019, 16.877], [-1.612, 6.377, 16.942], [-13.078, 5.884, 19.244], [-13.974, 9.994, 19.164], [-15.911, 5.274, 19.206], [-16.785, 9.35, 19.278], [-18.648, 4.616, 19.342], [-19.529, 8.568, 19.406], [-21.331, 3.873, 19.376], [-22.201, 7.828, 19.235], [-12.111, 8.207, 19.28], [-11.293, 4.243, 19.194], [-14.947, 7.626, 19.257], [-14.135, 3.523, 19.256], [-17.742, 6.982, 19.342], [-16.932, 2.808, 19.262], [-20.435, 6.202, 19.497], [-19.608, 2.119, 19.311], [-13.547, 7.944, 21.17], [-12.745, 3.835, 21.178], [-16.296, 7.279, 21.202], [-15.522, 3.183, 21.192], [-19.05, 6.581, 21.309], [-18.277, 2.485, 21.239], [-21.846, 5.881, 21.276], [-21.022, 1.76, 21.206], [-11.738, 6.212, 21.222], [-12.567, 10.329, 21.167], [-14.514, 5.561, 21.189], [-15.327, 9.666, 21.192], [-17.267, 4.884, 21.22], [-18.103, 8.989, 21.25], [-20.013, 4.164, 21.284], [-20.868, 8.278, 21.278], [-13.146, 5.893, 23.194], [-13.935, 9.993, 23.194], [-15.908, 5.21, 23.194], [-16.696, 9.31, 23.194], [-18.669, 4.526, 23.194], [-19.458, 8.626, 23.194], [-21.431, 3.843, 23.194], [-22.22, 7.943, 23.194], [-12.16, 8.284, 23.195], [-11.37, 4.185, 23.195], [-14.921, 7.601, 23.195], [-14.132, 3.501, 23.195], [-17.683, 6.918, 23.195], [-16.894, 2.818, 23.195], [-20.444, 6.235, 23.195], [-19.655, 2.135, 23.195], [-13.54, 7.943, 25.277], [-12.751, 3.843, 25.277], [-16.302, 7.26, 25.277], [-15.513, 3.16, 25.277], [-19.064, 6.576, 25.277], [-18.275, 2.476, 25.277], [-21.825, 5.893, 25.277], [-21.036, 1.793, 25.277], [-11.765, 6.235, 25.277], [-12.554, 10.334, 25.277], [-14.527, 5.551, 25.277], [-15.316, 9.651, 25.277], [-17.288, 4.868, 25.277], [-18.077, 8.968, 25.277], [-20.05, 4.185, 25.277], [-20.839, 8.284, 25.277]]}, "structure_relaxed_by_DFT": {"cell_angstrom": [[-1.578, 8.2, 0.0], [-11.046, -2.733, 0.0], [0.0, 0.0, 30.777]], "elements": ["Ti", "Ti", "Ti", "Ti", "Ti", "Ti", "Ti", "Ti", "Ti", "Ti", "Ti", "C", "C", "C", "C", "C", "C", "C", "C", "C", "C", "C", "Ti", "Ti", "Ti", "Ti", "Ti", "Ti", "Ti", "Ti", "Ti", "Ti", "Ti", "Sn", "Sn", "Sn", "Sn", "Sn", "Sn", "Sn", "Sn", "Sn", "Sn", "Sn", "Ti", "Ti", "Ti", "Ti", "Ti", "Ti", "Ti", "Ti", "Ti", "Ti", "Ti", "C", "C", "C", "C", "C", "C", "C", "C", "C", "C", "C", "Ti", "Ti", "Ti", "Ti", "Ti", "Ti", "Ti", "Ti", "Ti", "Ti", "Ti", "Sn", "Sn", "Sn", "Sn", "Sn", "Sn", "Sn", "Sn", "Sn", "Sn", "Sn", "Cr", "Cr", "Cr", "Cr", "Cr", "Cr", "Cr", "Cr", "Cr", "Cr", "Cr", "Cr", "Cr", "Cr", "Cr", "Cr", "Cr", "Cr", "Cr", "Cr", "Cr", "Cr", "Cr", "Cr", "Cr", "Cr", "Cr", "Cr", "Cr", "Cr", "Cr", "Cr", "Cr", "Cr", "Cr", "Cr", "Cr", "Cr", "Cr", "Cr", "Cr", "Cr", "Cr", "Cr", "Cr", "Cr", "Cr", "Cr", "Cr", "Cr", "Cr", "Cr", "Cr", "Cr", "Cr", "Cr", "Cr", "Cr", "Cr", "Cr", "Cr", "Cr", "Cr", "Cr"], "positions_angstrom": [[-9.468, 1.822, 5.5], [-11.046, 4.556, 5.5], [-6.312, 1.822, 5.5], [-7.89, 4.556, 5.5], [-7.89, -0.911, 5.5], [-3.156, 1.822, 5.5], [-4.734, 4.556, 5.5], [-4.734, -0.911, 5.5], [-11.046, -0.911, 5.5], [-1.578, 4.556, 5.5], [-3.156, 7.289, 5.5], [-9.468, 0.0, 6.545], [-11.046, 2.733, 6.545], [-6.312, 0.0, 6.545], [-7.89, 2.733, 6.545], [-9.468, 5.467, 6.545], [-3.156, 0.0, 6.545], [-4.734, 2.733, 6.545], [-6.312, 5.467, 6.545], [-11.046, -2.733, 6.545], [-1.578, 2.733, 6.545], [-3.156, 5.467, 6.545], [-7.89, 0.912, 7.696], [-9.468, 3.645, 7.696], [-4.734, 0.912, 7.696], [-6.312, 3.645, 7.696], [-7.89, 6.378, 7.696], [-1.578, 0.912, 7.696], [-3.156, 3.645, 7.696], [-4.734, 6.378, 7.696], [-9.468, -1.822, 7.696], [-11.046, 0.912, 7.696], [-1.578, 6.378, 7.696], [-9.468, 1.822, 10.012], [-11.046, 4.556, 10.012], [-6.312, 1.822, 10.012], [-7.89, 4.556, 10.012], [-7.89, -0.911, 10.012], [-3.156, 1.822, 10.012], [-4.734, 4.556, 10.012], [-4.734, -0.911, 10.012], [-11.046, -0.911, 10.012], [-1.578, 4.556, 10.012], [-3.156, 7.289, 10.012], [-7.885, 0.919, 12.324], [-9.467, 3.659, 12.315], [-4.742, 0.903, 12.319], [-6.309, 3.646, 12.324], [-7.9, 6.378, 12.323], [-1.58, 0.906, 12.304], [-3.157, 3.643, 12.305], [-4.74, 6.37, 12.313], [-9.47, -1.815, 12.313], [-11.041, 0.919, 12.306], [-1.581, 6.383, 12.302], [-9.471, 0.015, 13.428], [-11.046, 2.75, 13.418], [-6.316, 0.002, 13.452], [-7.883, 2.743, 13.437], [-9.475, 5.478, 13.448], [-3.161, -0.012, 13.428], [-4.725, 2.731, 13.434], [-6.312, 5.456, 13.442], [-0.008, 0.005, 13.425], [-1.577, 2.735, 13.412], [-3.153, 5.461, 13.423], [-9.464, 1.85, 14.526], [-11.069, 4.567, 14.534], [-6.292, 1.836, 14.554], [-7.895, 4.553, 14.551], [-7.909, -0.893, 14.547], [-3.142, 1.81, 14.514], [-4.712, 4.549, 14.549], [-4.74, -0.936, 14.54], [-11.049, -0.899, 14.518], [-1.566, 4.558, 14.514], [-3.158, 7.278, 14.529], [-7.895, 1.014, 16.882], [-9.508, 3.713, 16.838], [-4.764, 0.747, 16.842], [-6.148, 3.654, 16.923], [-7.994, 6.31, 16.87], [-1.647, 0.91, 16.81], [-3.059, 3.567, 16.828], [-4.717, 6.357, 16.865], [-9.613, -1.753, 16.892], [-11.021, 0.989, 16.785], [-1.621, 6.378, 16.851], [-13.13, 5.885, 19.278], [-13.943, 9.987, 19.173], [-15.93, 5.236, 19.241], [-16.743, 9.321, 19.315], [-18.671, 4.593, 19.348], [-19.486, 8.586, 19.432], [-21.39, 3.858, 19.406], [-22.194, 7.865, 19.252], [-12.133, 8.226, 19.293], [-11.327, 4.208, 19.213], [-14.94, 7.612, 19.243], [-14.148, 3.514, 19.263], [-17.716, 6.968, 19.378], [-16.925, 2.806, 19.286], [-20.436, 6.212, 19.477], [-19.637, 2.133, 19.274], [-13.547, 7.946, 21.361], [-12.746, 3.836, 21.356], [-16.3, 7.261, 21.39], [-15.52, 3.171, 21.381], [-19.061, 6.573, 21.461], [-18.281, 2.483, 21.408], [-21.837, 5.89, 21.433], [-21.03, 1.776, 21.383], [-11.761, 6.224, 21.398], [-12.561, 10.328, 21.35], [-14.528, 5.559, 21.366], [-15.318, 9.651, 21.362], [-17.282, 4.871, 21.4], [-18.086, 8.974, 21.43], [-20.035, 4.174, 21.442], [-20.858, 8.287, 21.432], [-13.148, 5.892, 23.5], [-13.937, 9.992, 23.5], [-15.91, 5.208, 23.5], [-16.699, 9.308, 23.5], [-18.671, 4.525, 23.5], [-19.46, 8.625, 23.5], [-21.433, 3.842, 23.5], [-22.222, 7.942, 23.5], [-12.162, 8.283, 23.5], [-11.373, 4.184, 23.5], [-14.923, 7.6, 23.5], [-14.134, 3.5, 23.5], [-17.685, 6.917, 23.5], [-16.896, 2.817, 23.5], [-20.447, 6.234, 23.5], [-19.658, 2.134, 23.5], [-13.543, 7.942, 25.582], [-12.754, 3.842, 25.582], [-16.304, 7.258, 25.582], [-15.515, 3.158, 25.582], [-19.066, 6.575, 25.582], [-18.277, 2.475, 25.582], [-21.827, 5.892, 25.582], [-21.038, 1.792, 25.582], [-11.767, 6.234, 25.582], [-12.556, 10.333, 25.582], [-14.529, 5.55, 25.582], [-15.318, 9.65, 25.582], [-17.29, 4.867, 25.582], [-18.08, 8.967, 25.582], [-20.052, 4.184, 25.582], [-20.841, 8.283, 25.582]]}, "notes_on_the_results": {"warnings": ["Some of the ceramic's atoms have moments in the joined cell, so its bare slab was relaxed with spin too, from those moments. That lowered it by 0.30 J/m², with moments that ended at up to 0.39 μB. The work to part allows for this, though only roughly, since the two cells' moments needn't be arranged alike. The ceramic's surface energy doesn't."]}, "run_times": ["search of a film's placings with PET-MAD (152 atoms): 72 s on 16 vCPUs (AMD EPYC).", "r²SCAN+rVV10 relaxation of a slab in our DFT code (152 atoms): 717 s on 60 vCPUs (AMD EPYC).", "r²SCAN+rVV10 relaxation of a slab in our DFT code, 6 runs (64 to 88 atoms): 36 to 329 s each on 16 vCPUs (AMD EPYC, Intel Xeon)."]}